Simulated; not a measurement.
{"formula": "BaCoO3", "space_group": "Cmcm", "property": "effective masses", "method": {"name": "r²SCAN+U without spin–orbit coupling or phonons, as the bare bands' conductivity masses, averaged over each edge's carriers at 300 K", "program": "The DFT code and BoltzTraP2 26.3.1"}, "notes": ["A carrier's mass is the harmonic mean over directions.", "The distance to the next band is the least at one k-point, among the states within 0.1 eV of the edge.", "The moments are held in their order, which a real crystal may have lost at 300 K. Another order, even of nearly the same energy, can halve or double a heavy mass.", "These masses can depend strongly on the U, and with the same U two codes differed by a quarter in one of our tests. Real carriers in such a crystal may hop as small polarons, which are left out.", "Coordinates of k are in the reciprocal axes of the conventional cell.", "The remaining notes are on the crystal's structure and ground state.", "In our tests on oxides, the gap in r²SCAN with a U missed measured ones by 0.5 eV on average, and was about as often too wide as too narrow.", "r²SCAN+U can choose the wrong magnetic order, or give one to a crystal that really has none."], "caution": "Some of these results are doubtful; see the notes after them.", "structure": {"cell": {"a": 5.894, "b": 9.782, "c": 5.246}, "sites": [["Ba", "4c", 0, 0.1805, 0.25], ["Co", "4c", 0, 0.5438, 0.25], ["O", "4c", 0, 0.7268, 0.25], ["O", "8e", 0.2927, 0, 0]], "relaxed_in": "r²SCAN+U (U = 2.3 eV on Co)", "starting_structure": "a calculated one from the Alexandria database"}, "values": {"electron_mass_mₑ": 1.8, "electron_masses_by_direction_mₑ": {"along c": 0.7, "along a": 6.1, "along b": 16}, "electron_density_of_states_mass_mₑ": 3.0, "effective_density_of_conduction_states_at_300_K_per_cm3": 1.3e+20, "conduction_bottom_at": "zone-boundary point k = (0, 0, 0.5)", "distance_to_the_next_conduction_band_of_its_spin_eV": 0.54, "hole_mass_mₑ": 9.8, "hole_masses_by_direction_mₑ": {"along c": 5.6, "along b": 10, "along a": 31}, "hole_density_of_states_mass_mₑ": 14, "effective_density_of_valence_states_at_300_K_per_cm3": 1.4e+21, "valence_top_at": "near k = (0.05, 0.01, 0.21)", "distance_to_the_next_valence_band_of_its_spin_eV": 0.28}, "ground_state": {"method": "r²SCAN+U", "program": "dft", "energy_above_hull_meV_per_atom": 122, "magnetic_order": "antiferromagnetic"}, "notes_on_the_results": {"notes": ["The gap of these bands, 1.07 eV, is well under HSE06's, 2.40, but HSE06 can overstate the gaps of such compounds, so either may be the nearer.", "The remaining notes are on the crystal's structure and ground state.", "The crystal's relaxation began in space group P2_1/m with 10 atoms in the primitive cell, and ended within 0.03 Å of the higher symmetry of space group Cmcm.", "The crystal lies 122 meV per atom above another structure of this formula, one from the Materials Project in space group P6_3/mmc."], "on_the_method": {"known_error": "We have no test on magnets or on bands as narrow as its holes', whose masses depend strongly on the functional and the U, and whose real carriers often hop as small polarons."}}, "run_times": {"this_property": ["r²SCAN+U single point with band energies, 6 runs (10 atoms, 240 k-points, spin-polarised): from 14 s (bands at 1 k-point) to 59 s (bands at 320 k-points) on 16 vCPUs, summing to 3.3 min.", "BoltzTraP2, band interpolation and Boltzmann transport (10 atoms, 6 bands, 627 irreducible k-points): 8 s on 4 vCPUs (AMD EPYC).", "Together these used 53 vCPU-minutes."]}}